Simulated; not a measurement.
{"formula": "HfRhCu4", "space_group": "F-43m", "property": "orbital make-up of the electronic states", "method": {"name": "r²SCAN, with Löwdin's projections of the states", "program": "our DFT code", "known_error": "In our tests on 61 crystals, our DFT code and VASP agreed within 0.05 eV on a centre and 1 point on a share nine times in ten, but another choice of orbitals often changes a share by 10 to 60% of itself, and typically moves a centre by 0.1 eV, or by 0.3 for an early metal's d and 0.7 for a metal's p."}, "notes": ["Our DFT code projects the states on free atoms' orbitals, made orthogonal by Löwdin's method, and our own script averages over energy, so counts and shares are approximate.", "A shell's centre is the mean energy of the middle 80% of its filled states, over all its element's atoms, and its marks are the means around their 10% and 90% points. Its count includes its share of the bonds, so a formally empty shell has one too.", "Energies are from the Fermi level, and states are counted down to −12 eV, or −17 for Hf 5d. A shell may have gaps between its marks, so its centre is a mean and needn't be a level. Weight in a distant band can pull a mark far out, and the centre too.", "Densities of states are of both spins, and are converged to about 5%, except beside narrow peaks and in dips. Those at the Fermi level are averaged over about 0.1 eV, so beside a steep edge they take in its tail.", "The rest of the states lies in shells that aren't named, such as most elements' outer s, or in no orbital, as between the atoms. Most metals' empty p shells aren't projected on, so their neighbours' counts and shares take in part of that weight.", "These states are calculated without spin–orbit coupling, which would split Hf 5d."], "values": {"filled_shells": {"Hf 5d": {"electrons_per_atom": 3.2, "centre_eV": -2.61, "lower_mark_eV": -5.4, "upper_mark_eV": -0.2}, "Rh 4d": {"electrons_per_atom": 8.5, "centre_eV": -2.05, "lower_mark_eV": -4.4, "upper_mark_eV": -0.8}, "Cu 3d": {"electrons_per_atom": 9.7, "centre_eV": -3.27, "lower_mark_eV": -4.7, "upper_mark_eV": -1.7}}, "states_at_the_fermi_level_per_eV_per_atom": 0.74, "mean_states_per_eV_per_atom_in_ranges_from_the_fermi_level": {"−1.5 to 0 eV": 1.01, "−0.3 to 0 eV": 0.71, "0 to 0.3 eV": 0.56, "0 to 1.5 eV": 0.33}, "shares_at_the_fermi_level_percent": {"Hf 5d": 34, "Cu 3d": 22, "Rh 4d": 12, "the rest": 32}, "states_at_the_fermi_level_per_eV_per_atom_of_its_element": {"Hf 5d": 1.51, "Rh 4d": 0.55, "Cu 3d": 0.24}}, "structure": {"cell": {"a": 6.797}, "sites": [["Hf", "4a", 0, 0, 0], ["Rh", "4c", 0.25, 0.25, 0.25], ["Cu", "16e", 0.6245, 0.6245, 0.6245]], "relaxed_in": "r²SCAN", "starting_structure": "a calculated one from the Alexandria database"}, "ground_state": {"method": "r²SCAN", "program": "our DFT code", "energy_above_hull_meV_per_atom": 16, "magnetic_order": "none"}, "notes_on_the_results": {"notes": ["Within 1.5 eV of the Fermi level the density of states, per eV and atom and averaged over about 0.1 eV, is highest (2.72) at the lower end of that range. Within 1.5 eV of the Fermi level it is lowest (0.024) at the upper end of that range."]}, "run_times": {"this_property": ["Our DFT code, r²SCAN single point with density of states (6 atoms, 9×9×9 k-mesh, 17×17×17 k-mesh for the density of states): 32 s on 4 vCPUs (AMD EPYC)."]}}